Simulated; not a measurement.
{"formula": "Ca2GaRhO5", "space_group": "Cmc2_1", "property": "phonon spectrum", "method": {"name": "harmonic phonons by finite displacements in r²SCAN", "program": "The DFT code for the forces and phonopy 4.13 for the interpolation, with our own scripts for the force constants and sums", "known_error": "In our tests of r²SCAN on insulators without moments, the highest optical frequency at Γ, without any longitudinal shift, was typically 1.3% from the measured one (91 crystals) and the entropy at 298 K 1.2% (62), with nine in ten within about 6 and 4%, but one soft polar mode was 30% too low."}, "notes": ["The force constants are from frozen waves at 12 distinct wavevectors, on a superlattice that is at least 16 Å across.", "The LO–TO splitting is from Born charges and ε∞ found by perturbation theory with r²SCAN.", "The optical frequencies at Γ are without the shift of the longitudinal modes.", "The sums over the modes are given whether or not the crystal survives to each temperature, and leave out anharmonicity and thermal expansion.", "An instability between the calculated wavevectors could be missed, as could a weak one to a uniform strain.", "The Debye temperature is that of a Debye spectrum with the same mean frequency, and can lie far from the usual one, which rests on the sound waves.", "The dispersion's lines are in the reciprocal axes of the conventional cell, and run from Γ up to the wave that doubles the primitive cell. A point with * is interpolated, which is least sure for the lowest branches, and can make a real mode imaginary. At ζ = 0 the longitudinal modes have their shift for that direction.", "Wavevectors q are in the reciprocal axes of the conventional cell. After ≡ comes the shortest equivalent one.", "The remaining notes are on the crystal's structure and ground state.", "In our tests on compounds of Rh, Ir, Pd, Pt or Au with oxygen or a halogen, the gap in r²SCAN was typically 30 to 50% narrower than HSE06's, which may itself be too wide."], "values": {"has_imaginary_modes": false, "highest_frequency_cm-1": 700, "optical_frequencies_at_gamma_cm-1": [63, 74, 116, 116, 129, 131, 143, 149, 149, 172, 187, 191, 193, 195, 207, 221, 233, 236, 259, 267, 276, 294, 303, 304, 309, 313, 327, 372, 375, 404, 411, 435, 439, 442, 459, 474, 476, 482, 484, 484, 501, 506, 520, 521, 551, 601, 601, 608, 608, 653, 697], "highest_longitudinal_frequency_at_gamma_cm-1": 700, "frequencies_at_zone_boundary_cm-1": {"q = (1, 0, 0) ≡ (0, 1, 0)": [33, 74, 87, 91, 96, 106, 111, 117, 136, 147, 155, 157, 165, 182, 190, 191, 198, 218, 234, 235, 247, 258, 259, 263, 278, 283, 307, 309, 314, 342, 376, 392, 420, 424, 439, 455, 459, 467, 474, 479, 484, 486, 510, 514, 528, 538, 569, 571, 600, 600, 606, 625, 661, 697], "q = (0, 0, 1/2)": [42, 42, 50, 50, 83, 83, 125, 125, 133, 133, 148, 148, 178, 178, 190, 190, 218, 218, 232, 232, 261, 261, 271, 271, 288, 288, 311, 311, 336, 336, 375, 375, 404, 404, 447, 447, 450, 450, 481, 481, 481, 481, 504, 504, 518, 518, 549, 549, 601, 601, 609, 609, 692, 692], "q = (1, 0, 1/2) ≡ (0, 1, 1/2)": [77, 77, 83, 83, 100, 100, 110, 110, 134, 134, 143, 143, 186, 186, 199, 199, 206, 206, 231, 231, 251, 251, 270, 270, 279, 279, 312, 312, 316, 316, 388, 388, 418, 418, 447, 447, 460, 460, 481, 481, 485, 485, 516, 516, 529, 529, 578, 578, 600, 600, 602, 602, 684, 684], "q = (1/2, 1/2, 0)": [134, 138, 149, 158, 160, 161, 170, 184, 187, 196, 202, 203, 210, 212, 215, 233, 254, 257, 281, 282, 294, 294, 298, 307, 312, 323, 350, 357, 370, 383, 392, 393, 399, 416, 420, 420, 439, 442, 451, 455, 466, 474, 478, 482, 504, 506, 522, 530, 561, 562, 633, 642, 667, 671], "q = (1/2, 1/2, 1/2)": [139, 139, 154, 154, 159, 159, 178, 178, 190, 190, 199, 199, 212, 212, 227, 227, 255, 255, 280, 280, 294, 294, 304, 304, 316, 316, 353, 353, 377, 377, 394, 394, 406, 406, 422, 422, 432, 432, 453, 453, 472, 472, 488, 488, 503, 503, 524, 524, 561, 561, 637, 637, 670, 670]}, "dispersion_cm-1": {"(ζ, 0, 0)": {"ζ = 0": [0, 0, 0, 63, 74, 116, 116, 129, 136, 143, 149, 155, 172, 189, 191, 193, 195, 207, 221, 233, 236, 259, 267, 276, 294, 303, 304, 309, 327, 341, 372, 375, 404, 411, 435, 442, 459, 474, 476, 482, 484, 484, 501, 506, 520, 521, 539, 551, 601, 608, 608, 647, 653, 697], "ζ = 1/2*": [134, 141, 141, 160, 161, 163, 171, 186, 190, 194, 197, 204, 207, 214, 217, 230, 253, 258, 279, 283, 294, 297, 299, 308, 309, 327, 349, 354, 370, 383, 386, 388, 404, 415, 424, 427, 439, 441, 451, 456, 466, 469, 477, 482, 504, 507, 523, 529, 561, 564, 633, 642, 667, 671], "ζ = 1": [33, 74, 87, 91, 96, 106, 111, 117, 136, 147, 155, 157, 165, 182, 190, 191, 198, 218, 234, 235, 247, 258, 259, 263, 278, 283, 307, 309, 314, 342, 376, 392, 420, 424, 439, 455, 459, 467, 474, 479, 484, 486, 510, 514, 528, 538, 569, 571, 600, 600, 606, 625, 661, 697]}, "(0, ζ, 0)": {"ζ = 0": [0, 0, 0, 63, 74, 116, 116, 130, 131, 143, 149, 149, 173, 187, 192, 193, 195, 213, 233, 233, 251, 259, 267, 276, 294, 303, 304, 309, 313, 328, 375, 378, 411, 434, 439, 442, 459, 462, 474, 476, 482, 484, 501, 503, 520, 521, 546, 601, 601, 607, 608, 629, 653, 700], "ζ = 1/2*": [36, 45, 73, 77, 96, 113, 114, 115, 122, 143, 149, 157, 174, 184, 189, 192, 192, 209, 235, 236, 251, 259, 264, 277, 281, 289, 309, 311, 314, 335, 374, 385, 422, 429, 439, 449, 459, 462, 474, 479, 484, 485, 495, 513, 523, 534, 548, 599, 600, 601, 606, 627, 658, 698], "ζ = 1": [33, 74, 87, 91, 96, 106, 111, 117, 136, 147, 155, 157, 165, 182, 190, 191, 198, 218, 234, 235, 247, 258, 259, 263, 278, 283, 307, 309, 314, 342, 376, 392, 420, 424, 439, 455, 459, 467, 474, 479, 484, 486, 510, 514, 528, 538, 569, 571, 600, 600, 606, 625, 661, 697]}, "(0, 0, ζ)": {"ζ = 0": [0, 0, 0, 63, 79, 116, 116, 129, 131, 143, 149, 149, 172, 187, 191, 193, 207, 218, 221, 233, 236, 267, 276, 277, 296, 303, 309, 313, 327, 337, 372, 375, 404, 411, 435, 439, 459, 459, 474, 481, 484, 484, 495, 506, 518, 521, 547, 551, 601, 601, 608, 611, 687, 697], "ζ = 1/4*": [22, 26, 42, 57, 72, 115, 118, 119, 130, 148, 149, 154, 156, 188, 192, 197, 210, 219, 220, 234, 248, 268, 271, 274, 293, 294, 309, 313, 332, 337, 373, 375, 403, 408, 440, 441, 455, 457, 477, 479, 483, 484, 499, 505, 518, 520, 548, 550, 601, 601, 608, 610, 689, 696], "ζ = 1/2": [42, 42, 50, 50, 83, 83, 125, 125, 133, 133, 148, 148, 178, 178, 190, 190, 218, 218, 232, 232, 261, 261, 271, 271, 288, 288, 311, 311, 336, 336, 375, 375, 404, 404, 447, 447, 450, 450, 481, 481, 481, 481, 504, 504, 518, 518, 549, 549, 601, 601, 609, 609, 692, 692]}}, "density_of_states": {"bin_width_cm-1": 40, "percent_of_modes": [0, 2, 4, 9, 10, 9, 8, 9, 3, 6, 7, 8, 9, 5, 4, 3, 4, 1]}, "mean_frequency_cm-1": 346, "mean_frequency_by_element_cm-1": {"Ca": 224, "Ga": 238, "Rh": 244, "O": 437}, "debye_temperature_of_the_mean_frequency_K": 664, "widest_gap_cm-1": 0, "zero_point_energy_meV_per_atom": 64.3, "vibrational_free_energy_meV_per_atom": {"50 K": 64, "100 K": 63, "200 K": 55, "298 K": 40, "600 K": -45, "1000 K": -212}, "vibrational_entropy_J_per_K_mol_atoms": {"50 K": 0.8, "100 K": 3.9, "200 K": 11.7, "298 K": 18.7, "600 K": 33.8, "1000 K": 46.0}, "isochoric_heat_capacity_J_per_K_mol_atoms": {"50 K": 2.1, "100 K": 7.3, "200 K": 15.4, "298 K": 19.4, "600 K": 23.3, "1000 K": 24.3}, "isochoric_specific_heat_at_298_K_J_per_g_K": 0.526, "mean_on_site_force_constant_N_per_m": {"Ca": 136, "Ga": 321, "Rh": 458, "O": 198}, "rms_displacement_along_one_axis_at_298_K_Å": {"Ca": 0.081, "Ga": 0.07, "Rh": 0.057, "O": 0.078}, "rms_displacement_along_one_axis_at_0_K_Å": {"Ca": 0.047, "Ga": 0.037, "Rh": 0.03, "O": 0.054}, "rms_displacement_by_axis_at_298_K_Å": {"Ca": {"a": 0.076, "b": 0.073, "c": 0.093}, "Ga": {"a": 0.061, "b": 0.074, "c": 0.074}, "Rh": {"a": 0.053, "b": 0.053, "c": 0.065}, "O": {"a": 0.078, "b": 0.072, "c": 0.083}}}, "structure": {"cell": {"a": 3.219, "b": 12.875, "c": 10.188}, "sites": [["Ca", "4a", 0, 0.0976, 0], ["Ca", "4a", 0, 0.1455, 0.3691], ["Ga", "4a", 0, 0.466, 0.2206], ["Rh", "4a", 0, 0.2193, 0.642], ["O", "4a", 0, 0.0616, 0.6294], ["O", "4a", 0, 0.2726, 0.011], ["O", "4a", 0, 0.3085, 0.2651], ["O", "4a", 0, 0.3823, 0.6697], ["O", "4a", 0, 0.4961, 0.8931]], "relaxed_in": "r²SCAN", "starting_structure": "a calculated one from the Alexandria database"}, "ground_state": {"method": "r²SCAN", "program": "dft", "energy_above_hull_meV_per_atom": 28, "magnetic_order": "none"}, "notes_on_the_results": {"notes": ["The zone's boundary is listed only where a wave doubles the cell. The softest mode there has 37% of its kinetic energy on Ga, 33% on Ca and 25% on O.", "The spectrum has no gap wider than 6 cm⁻¹."]}, "run_times": {"this_property": ["r²SCAN single point (18 atoms, 192 k-points): 56 s on 4 vCPUs (Intel Xeon).", "r²SCAN single point, 268 runs: from 10 s (18 atoms, 192 k-points) to 7.2 min (108 atoms, 32 k-points) on 16 vCPUs, summing to 6.4 h.", "r²SCAN DFPT permittivity and Born charges with their ground state (18 atoms, 96 k-points, further k-points of its own for the field's response): 53 s on 16 vCPUs (Intel Xeon).", "phonopy, phonon spectrum and thermal properties from given force constants (18 atoms): 15 s on 4 vCPUs (Intel Xeon).", "phonopy, phonon density of states from given force constants (18 atoms): 7 s on 4 vCPUs (Intel Xeon).", "phonopy, phonon dispersion from given force constants (18 atoms): 2 s on 4 vCPUs (Intel Xeon).", "Together these used 103 vCPU-hours."]}}